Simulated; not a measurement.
{"formula": "NaAl(CO3)(OH)2", "space_group": "Imma", "property": "Seebeck coefficient against doping and temperature", "of": {"carriers": "holes"}, "method": {"name": "Boltzmann equation at a constant relaxation time, on r²SCAN's bands with spin–orbit coupling", "program": "The DFT code and BoltzTraP2 26.3.1", "known_error": "In our only tests with gaps over 1 eV in r²SCAN, on three oxides and TiCoSb, whose gaps reach 2.2 eV, it fell short of all 14 measured coefficients, typically by a third."}, "notes": ["BoltzTraP2 interpolated the bands from 84 k-points that symmetry leaves distinct, and misses further points near the edges by about 2 meV.", "Each mass is that of one parabolic band with as many holes and the same conductivity or Seebeck coefficient.", "The values without an axis are for grains of all orientations side by side.", "While one sign of carrier conducts, the coefficient depends on how the relaxation time changes with energy, and not on its length. The second set of values has scattering in proportion to the density of states, which in doped crystals missed measurements by more, nearly always falling short, and sometimes had the wrong sign.", "Doping only moves the Fermi level in the static crystal's bands, which is crude at 10²¹ per cm³. Phonon drag and polarons are left out, and whether the crystal can be so doped or so heated isn't calculated.", "The remaining notes are on the crystal's structure and ground state.", "The gap in r²SCAN is typically 20 to 30% too narrow, by our tests."], "caution": "Some of these results are doubtful; see the notes after them.", "values": {"net_doping_per_cm3": [1e+18, 1e+19, 1e+20, 1e+21], "seebeck_coefficient_microvolt_per_K": {"300 K": [763, 564, 366, 172], "600 K": [813, 615, 416, 216], "900 K": [831, 633, 434, 234]}, "seebeck_coefficient_with_scattering_by_density_of_states_microvolt_per_K": {"300 K": [722, 524, 327, 142], "600 K": [786, 588, 389, 191], "900 K": [813, 614, 416, 215]}, "seebeck_coefficient_by_axis_microvolt_per_K": {"a": {"300 K": [758, 560, 362, 165], "600 K": [800, 602, 403, 202], "900 K": [818, 620, 421, 219]}, "b": {"300 K": [746, 548, 350, 155], "600 K": [806, 607, 409, 211], "900 K": [831, 633, 434, 235]}, "c": {"300 K": [769, 571, 373, 180], "600 K": [822, 623, 425, 226], "900 K": [838, 640, 441, 240]}}, "conductivity_over_relaxation_time_1e18_per_ohm_m_s": {"300 K": [0.0038, 0.038, 0.37, 3.4], "600 K": [0.0025, 0.025, 0.25, 2.3], "900 K": [0.0018, 0.018, 0.18, 1.7]}, "conductivity_over_relaxation_time_by_axis_1e18_per_ohm_m_s": {"a": {"300 K": [0.0039, 0.039, 0.39, 3.6], "600 K": [0.0024, 0.024, 0.24, 2.2], "900 K": [0.0016, 0.016, 0.16, 1.5]}, "b": {"300 K": [0.0014, 0.014, 0.14, 1.2], "600 K": [0.00083, 0.0083, 0.082, 0.75], "900 K": [0.00057, 0.0057, 0.057, 0.53]}, "c": {"300 K": [0.006, 0.06, 0.59, 5.6], "600 K": [0.0043, 0.043, 0.42, 4.0], "900 K": [0.0031, 0.031, 0.31, 3.0]}}, "fermi_level_below_the_valence_band_top_eV": {"300 K": [-0.17, -0.11, -0.05, 0.02], "600 K": [-0.4, -0.28, -0.16, -0.04], "900 K": [-0.64, -0.47, -0.29, -0.1]}, "conductivity_mass_in_electron_masses": {"300 K": [7.5, 7.5, 7.6, 8.2], "600 K": [11, 11, 11, 12], "900 K": [16, 16, 16, 17]}, "seebeck_mass_in_electron_masses": {"300 K": [8.0, 8.0, 8.0, 7.5], "600 K": [5.9, 5.9, 5.9, 5.5], "900 K": [4.6, 4.6, 4.5, 4.3]}, "highest_power_factor_over_relaxation_time_1e10_W_per_m_K2_s": {"300 K": 10, "600 K": 11, "900 K": 9.0}, "doping_at_that_power_factor_per_cm3": {"300 K": 9e+20, "600 K": 1e+21, "900 K": 1e+21}, "seebeck_coefficient_at_that_power_factor_microvolt_per_K": {"300 K": 178, "600 K": 216, "900 K": 234}, "gap_of_these_bands_eV": 5.81}, "structure": {"cell": {"a": 5.577, "b": 6.731, "c": 10.38}, "sites": [["Na", "4a", 0, 0, 0], ["Al", "4c", 0.25, 0.25, 0.25], ["H", "8h", 0, 0.0502, 0.72], ["C", "4e", 0, 0.25, 0.4983], ["O", "4e", 0, 0.25, 0.6192], ["O", "8h", 0, 0.0677, 0.2246], ["O", "8i", 0.2018, 0.25, 0.4352]], "relaxed_in": "r²SCAN", "starting_structure": "a calculated one from the Materials Project"}, "ground_state": {"method": "r²SCAN", "program": "dft", "energy_above_hull_meV_per_atom": 0, "magnetic_order": "none"}, "notes_on_the_results": {"notes": ["The holes are so heavy that they may hop rather than move in bands, which the calculation assumes.", "The bands have a gap of 5.81 eV, against a gap of 5.81 eV without spin–orbit coupling.", "Within 0.3 eV of their top, the valence bands have maxima at a point near k = (0, 0.01, 0.74) (2 valleys) and at the zone-boundary point k = (0, 0, 1) (one valley, 0.10 eV lower). Here k is in the reciprocal axes of the conventional cell. Valleys with a barrier of under 15 meV between them count as one.", "The highest power factor is sought among the dopings of 10¹⁷ to 10²¹ per cm³ that give the coefficient the carriers' own sign, and leave the Fermi level within 0.5 eV of the gap. At 600 and 900 K it is still rising at one of those limits.", "The remaining notes are on the crystal's structure and ground state.", "The crystal's relaxation began in space group Ima2 with 20 atoms in the primitive cell, and ended within 0.03 Å of the higher symmetry of space group Imma."]}, "run_times": {"this_property": ["r²SCAN+SOC single point with band energies, 3 runs (20 atoms, 48 k-points): from 17 s (bands at 9 k-points) to 23 s (bands at 48 k-points) on 16 vCPUs (Intel Xeon), summing to 62 s.", "BoltzTraP2, band interpolation and Boltzmann transport (20 atoms, 9 bands, 84 irreducible k-points): 6 s on 4 vCPUs (AMD EPYC).", "BoltzTraP2, band interpolation and search for valleys (20 atoms, 9 bands, 84 irreducible k-points): 3 s on 4 vCPUs (AMD EPYC).", "Together these used 17 vCPU-minutes."]}}